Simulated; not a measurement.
{"formula": "LaPd2Ga5", "space_group": "Immm", "property": "relaxed structure and formation energy", "method": {"name": "r²SCAN", "program": "dft", "known_error": "On alloys and other crystals with few anions or none in our tests, it missed measured formation enthalpies by 0.05 eV per atom and volumes by 1.5% on average. Its competing phases and elements may have used any of our builds. Put on one zero, their energies agreed within 0.13 meV per atom in nine of ten, but about one magnetic run in fifty ended in another state."}, "notes": ["A learned potential took the relaxation's first steps, and DFT finished it. No distortion of lower symmetry was looked for, except any that an order of spins or orbitals brings, so the crystal may be unstable against one.", "The hull is built from a list of measured and predicted phases of these elements, in the same method. Most of those were relaxed by a learned potential and then loosely by DFT, which in a few left the potential's cell as it was.", "In our tests the cohesive energies of 22 transition metals missed by 0.4 eV per atom on average, and a compound carries its elements' errors in proportion.", "The states at the Fermi level are averaged over about 0.1 eV.", "A label such as Ga1 counts that element's sites, in the structure's order.", "The formation energy is relative to double hcp La, fcc Pd (ferromagnetic in r²SCAN, unlike the real metal; the moments lower that metal by about 10 meV per Pd atom) and α-Ga.", "Our list of phases has no other structure of this formula, so none was compared."], "structure": {"cell": {"a": 4.156, "b": 7.099, "c": 10.016}, "sites": [["La", "2a", 0, 0, 0], ["Pd", "4j", 0.5, 0, 0.2602], ["Ga", "2d", 0.5, 0, 0.5], ["Ga", "8l", 0, 0.1906, 0.3571]], "relaxed_in": "r²SCAN", "before_relaxation": {"source": "a calculated one from the Alexandria database", "space_group": "Immm", "cell": {"a": 4.152, "b": 7.2, "c": 10.134}, "sites": [["La", "2a", 0, 0, 0], ["Pd", "4j", 0.5, 0, 0.259], ["Ga", "2d", 0.5, 0, 0.5], ["Ga", "8l", 0, 0.1916, 0.3578]]}}, "values": {"formation_energy_eV_per_atom": -0.644, "energy_above_hull_meV_per_atom": 54, "cohesive_energy_eV_per_atom": 3.93, "band_gap_eV": 0.0, "states_at_fermi_level_per_eV_per_atom": 0.29, "unenhanced_sommerfeld_coefficient_mJ_per_K2_per_mol_of_atoms": 0.68, "density_g_per_cm3": 7.87, "volume_Å3_per_atom": 18.47, "magnetic_order": "none", "dimensions_of_bonding": 3, "is_polar": false, "nearest_neighbours_Å": {"Pd–Ga": 2.4, "La–Pd": 3.33}, "neighbours": {"La": "4 Pd at 3.33 Å and 14 Ga (8 at 3.35, 2 at 3.55 and 4 at 3.82 Å)", "Pd": "7 Ga (1 at 2.40, 2 at 2.49 and 4 at 2.66 Å) and 2 La at 3.33 Å", "Ga1": "2 Pd at 2.40 Å (180° apart), 8 Ga at 2.86 Å and 2 La at 3.55 Å [cuboctahedron]", "Ga2": "3 Pd (1 at 2.49 and 2 at 2.66 Å), 6 Ga (1 at 2.71, 3 at 2.86 and 2 at 3.10 Å) and 3 La (2 at 3.35 and 1 at 3.82 Å)"}, "lowest_mixture_of_other_formulas": [{"formula": "LaPdGa3", "space_group": "Cmcm", "share_of_atoms": 0.417, "formation_energy_eV_per_atom": -0.816, "structure_is_by_analogy": true}, {"formula": "LaPdGa6", "space_group": "P4/mmm", "share_of_atoms": 0.333, "formation_energy_eV_per_atom": -0.581, "structure_is_from": "the Materials Project"}, {"formula": "PdGa", "space_group": "P2_13", "share_of_atoms": 0.25, "formation_energy_eV_per_atom": -0.656, "structure_is_from": "the Materials Project"}], "energy_above_that_mixture_meV_per_atom": 54}, "notes_on_the_results": {"notes": ["No lower state came from starting with parallel spins."]}, "run_times": {"relaxation_and_ground_state": ["The learned potential PET-MAD, first guess at the structure, which DFT may not use (8 atoms): 12 s on 4 vCPUs (AMD EPYC).", "r²SCAN single point, 5 runs (8 atoms): from 13 s (72 k-points, spin-polarised) to 25 s (576 k-points) on 4 vCPUs (AMD EPYC), summing to 89 s.", "r²SCAN relaxation, 2 runs (8 atoms): 12 s (288 k-points, 6 steps) and 14 s (576 k-points, 3 steps) on 16 vCPUs (AMD EPYC).", "r²SCAN single point with band energies (8 atoms, 288 k-points, bands at 244 k-points): 14 s on 16 vCPUs (AMD EPYC).", "Together these used 17 vCPU-minutes."]}}